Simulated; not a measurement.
{"formula": "CaZrPt2Ga2", "space_group": "P-3m1", "property": "plasma frequency and Fermi velocity", "method": {"name": "r²SCAN", "program": "The DFT code and BoltzTraP2 26.3.1", "known_error": "In our tests on 28 metals, its plasma frequencies missed the measured ones by 13% in the median and were mostly too high, most of all in the magnets Fe and FeSn, at 1.7 and 2.6 times the measured."}, "notes": ["BoltzTraP2 interpolated the bands from 523 irreducible k-points. The sums over the Fermi surface are at 300 K, without spin–orbit coupling. The plasma frequency is Drude's, unscreened. All electrons are taken to have one mean free path λ, which isn't calculated. Correlations that make electrons heavier are left out."], "structure": {"cell": {"a": 4.4, "c": 6.979}, "sites": [["Ca", "1a", 0, 0, 0], ["Zr", "1b", 0, 0, 0.5], ["Pt", "2d", "1/3", "2/3", 0.3013], ["Ga", "2d", "1/3", "2/3", 0.7127]], "relaxed_in": "r²SCAN", "starting_structure": "a calculated one from the Alexandria database"}, "values": {"plasma_frequency_eV": 4.36, "rms_fermi_velocity_1e5_m_per_s": 5.18, "resistivity_times_mean_free_path_1e-16_ohm_m2": 14.7, "lowest_plasma_frequency_eV": 3.98, "highest_plasma_frequency_eV": 4.54, "resistivity_times_mean_free_path_along_best_axis_1e-16_ohm_m2": 14.5, "resistivity_times_mean_free_path_along_worst_axis_1e-16_ohm_m2": 15.1}, "ground_state": {"method": "r²SCAN", "program": "dft", "energy_above_hull_meV_per_atom": 33, "magnetic_order": "none"}, "notes_on_the_results": {"notes": ["The plasma frequency is 4.54 eV in the ab plane and 3.98 along c, with a root mean square of 4.36. On their own k-mesh, these sums have 0.53 states per eV and atom at the Fermi level.", "The resistivity times λ is 14.5 × 10⁻¹⁶ Ω m² in the ab plane and 15.1 along c, with a harmonic mean of 14.7."]}, "run_times": {"this_property": ["r²SCAN single point with band energies, 2 runs (6 atoms, 450 k-points): 11 s (bands at 82 k-points) and 19 s (bands at 238 k-points) on 4 vCPUs (AMD EPYC).", "r²SCAN single point with band energies, 3 runs (6 atoms, 450 k-points): from 8 s (bands at 320 k-points) to 16 s (bands at 523 k-points) on 16 vCPUs (AMD EPYC), summing to 39 s.", "BoltzTraP2, band interpolation and Boltzmann transport, 3 runs (6 atoms, 5 bands): from 8 s (82 irreducible k-points) to 10 s (523 irreducible k-points) on 4 vCPUs (Intel Xeon), summing to 26 s.", "Together these used 14 vCPU-minutes."]}}